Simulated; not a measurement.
{"material": "amorphous SiO₂/largely crystalline HfO₂ with an oxide layer of 75% Mo and 25% In", "family": "dipole layers between amorphous silica and largely crystalline hafnia", "design": {"dopant": "Mo", "codopant": "In", "share": 25}, "added_cations_1e14_per_cm2": {"In": 1.81, "Mo": 5.44}, "method": "Learned potentials made this structure. NEP89 quenched the two films, and PET-MAD relaxed them, and then, with every mass set to 25 u, melted the middle of the stack at 5000 K, held it at 3200 K for 4.5 ps, cooled it to 1400 K in 9 ps and then to 100 K, and relaxed it. r²SCAN at 500 eV (PAW, Γ point, dipole correction) then relaxed it for up to 12 steps, towards 0.12 eV/Å. Atoms tagged 0 stayed where the potentials put them, and those tagged 2 moved as one body. The undoped stacks' and crystalline oxides' values were calculated beforehand in the DFT code, with the same PAW files. A threshold shift is the vacuum step of a blank, which is the same stack with a layer of HfO₂, less this stack's.", "check_against_measurements": "This method missed its check: for six elements, differences between mean shifts were 0.32 V off, where 0.25 was allowed and predicting no change gives 0.44. That supports a large change's direction, and not its size. The other quantities are unchecked. No measured shift was compared for In. No measured shift was compared for Mo.", "limits": "There is no silicon channel, gate metal or fixed charge, and the layer was put at the interface by hand. The potentials have no explicit long-range electrostatics. PET-MAD's energies favour large dipoles more than r²SCAN's do, so it probably exaggerates differences between layers. The slab's free faces can set its gap. The melt's height is fixed by an assumed volume for each oxide, which the added thickness mostly repeats.", "note": "This is one small glass. Its step scatters from glass to glass by 0.6 to 1.2 V, depending on the layer, so only the mean of many is a prediction. A state's shares are as the DFT code divides it among the atoms, and another division would give other shares.", "zero_of_the_shifts": "The blank only adds HfO₂ to HfO₂, which should shift nothing, yet its vacuum step lies 0.26 ± 0.05 V from that of the stack with no layer, for an unknown cause. So the zero of these shifts is unsure by about that much, and those from the blank were mostly more negative than the measured ones.", "threshold_shift_of_all_cells_V": {"mean": -0.289, "standard_error": 0.073, "cells": 125, "mean_from_the_stack_with_no_layer": -0.028}, "r2SCAN": {"vacuum_step_hafnia_less_silica_eV": -1.329, "slab_gap_eV": 2.454, "highest_filled_state_shares": {"O": 0.95, "Si": 0.0, "Hf": 0.05, "Mo": 0.0, "In": 0.0}, "lowest_empty_state_shares": {"O": 0.36, "Si": 0.03, "Hf": 0.0, "Mo": 0.6, "In": 0.01}, "threshold_shift_V": -0.099, "largest_force_left_eV_per_angstrom": 0.159, "dopants": {"In": {"effective_coordination_number": 4.2, "oxygen_bond_angstrom": 2.083, "share_of_its_oxygens_on_Si": 0.43, "share_of_its_oxygens_on_Hf": 0.0}, "Mo": {"effective_coordination_number": 3.92, "oxygen_bond_angstrom": 1.78, "share_of_its_oxygens_on_Si": 0.28, "share_of_its_oxygens_on_Hf": 0.32}}, "Si_O_Si_bridges": 43, "oxygens_on_one_Si": 10, "O_O_bonds": 0}, "structure_from_the_learned_potentials": {"cell_angstrom": [10.5, 10.5, 30.0], "elements": "O Si Si Si O O O Si O O O Si Si O Si O Si Si Si O Si O O Si O O O Si Si O O O O O Si O O Si O O Si O O O O Si O O Si O O O O Si O Si O O O Si Si O O Si O O O O O O O O O O O O O O O Hf O O O Hf O O O Hf O O Hf O Hf O O O O Hf O O O Hf O O Hf O O Hf Hf Hf O O O Hf O Hf O O O O O Hf Hf Hf Hf O O O Hf Hf O O Hf O O O Hf Hf Hf O Hf O O O O O O O O Mo O O O O Mo Mo O Mo Mo O O O O O O O O In O O Mo In O", "tags": "00111100000110111001000110100110001110100111110011010100111110001101111012212111111212121221211121122221122121122121221212122111122212221121222111111111111111111111111111111", "positions_angstrom": [[3.377, 3.662, 5.713], [4.443, 4.417, 6.697], [6.936, 6.312, 8.923], [4.109, 2.096, 11.559], [7.482, 7.358, 12.85], [5.336, 6.997, 14.293], [4.053, 10.207, 8.162], [3.452, 9.07, 7.159], [10.32, 10.194, 5.527], [0.429, 7.787, 6.81], [9.6, 4.135, 7.025], [3.308, 8.796, 12.008], [4.629, 10.351, 9.662], [0.727, 4.237, 5.07], [6.543, 4.086, 14.326], [3.912, 1.155, 10.268], [0.656, 7.667, 11.056], [1.226, 7.245, 8.159], [0.24, 4.218, 8.143], [2.776, 4.86, 12.739], [5.361, 7.169, 6.642], [0.87, 9.965, 7.982], [9.397, 2.346, 5.036], [8.144, 7.863, 11.46], [0.685, 1.347, 9.85], [4.699, 8.564, 6.255], [7.66, 1.482, 11.113], [9.644, 3.925, 5.438], [10.428, 0.563, 8.657], [1.723, 8.742, 11.626], [8.987, 0.036, 9.277], [4.219, 6.012, 6.575], [7.773, 5.666, 7.669], [6.551, 6.678, 5.65], [0.433, 2.782, 10.58], [4.634, 3.487, 10.916], [10.083, 3.689, 9.514], [0.819, 9.331, 6.482], [5.36, 1.518, 12.467], [2.749, 7.837, 7.997], [1.814, 3.294, 5.916], [7.802, 6.984, 10.12], [2.858, 2.092, 12.56], [3.561, 9.675, 13.315], [7.408, 5.414, 14.59], [2.266, 5.074, 11.203], [6.019, 4.172, 6.305], [0.948, 5.666, 8.255], [7.664, 0.114, 10.212], [6.234, 0.046, 9.449], [9.992, 1.498, 7.404], [9.726, 7.888, 11.732], [1.41, 1.772, 5.506], [4.553, 4.535, 9.688], [2.364, 9.515, 6.031], [7.235, 5.285, 6.16], [1.061, 6.123, 11.324], [1.82, 3.624, 10.656], [0.531, 7.866, 9.472], [6.957, 1.753, 12.541], [6.958, 6.959, 14.316], [4.112, 3.984, 8.222], [5.928, 7.349, 8.169], [10.37, 1.303, 5.822], [6.024, 5.18, 9.623], [10.214, 2.641, 11.994], [1.483, 3.366, 7.514], [7.641, 9.368, 11.235], [4.232, 9.152, 10.705], [7.229, 3.258, 13.119], [3.414, 5.597, 10.182], [8.346, 4.826, 5.043], [6.94, 10.343, 16.243], [3.443, 5.355, 23.146], [10.442, 0.104, 23.143], [8.829, 1.504, 21.234], [6.942, 7.882, 22.956], [5.043, 3.99, 20.624], [3.438, 6.453, 19.416], [3.45, 8.034, 20.792], [10.359, 6.871, 19.363], [1.666, 1.484, 21.316], [9.189, 0.694, 17.314], [10.443, 3.881, 24.532], [0.64, 3.074, 17.14], [8.691, 2.587, 24.903], [3.431, 9.465, 19.274], [1.692, 1.217, 23.426], [8.637, 4.002, 21.078], [5.191, 7.839, 24.912], [3.443, 3.879, 24.529], [5.258, 9.259, 20.993], [5.194, 1.216, 23.426], [9.402, 9.679, 14.977], [1.633, 6.764, 21.27], [7.017, 4.234, 19.16], [3.441, 2.628, 22.943], [8.894, 0.4, 19.473], [10.408, 4.344, 19.4], [1.696, 5.027, 24.963], [3.442, 0.101, 23.14], [8.692, 6.473, 23.443], [1.692, 2.587, 24.897], [3.411, 1.512, 19.387], [1.503, 5.65, 19.49], [8.693, 10.284, 24.96], [10.443, 5.357, 23.15], [6.912, 8.053, 20.875], [10.441, 9.136, 24.539], [1.747, 0.168, 19.643], [5.229, 6.692, 21.221], [5.192, 2.586, 24.898], [10.435, 2.632, 22.945], [8.693, 5.446, 19.56], [5.193, 5.026, 24.962], [10.394, 8.198, 20.836], [10.433, 7.883, 22.957], [8.69, 7.84, 24.918], [9.26, 2.066, 15.307], [6.941, 2.63, 22.943], [8.482, 9.307, 20.71], [8.692, 1.22, 23.429], [6.938, 2.871, 20.74], [5.194, 6.468, 23.44], [6.944, 3.879, 24.531], [4.559, 9.18, 16.25], [5.198, 1.478, 21.29], [1.131, 1.391, 14.95], [5.094, 0.242, 19.567], [3.442, 9.135, 24.535], [6.944, 5.355, 23.148], [1.694, 10.282, 24.957], [10.477, 2.939, 20.838], [5.191, 10.282, 24.958], [1.69, 7.84, 24.91], [8.694, 5.028, 24.964], [5.36, 5.587, 19.289], [3.461, 2.785, 20.908], [6.942, 9.134, 24.538], [1.928, 4.03, 20.712], [1.692, 6.469, 23.44], [6.943, 0.102, 23.143], [3.44, 7.88, 22.955], [8.689, 6.765, 21.32], [4.517, 4.14, 17.742], [1.733, 9.231, 21.109], [0.009, 9.601, 19.333], [9.037, 5.412, 17.401], [5.351, 6.87, 17.458], [8.311, 0.404, 15.322], [1.581, 0.434, 17.444], [3.684, 2.267, 15.61], [4.979, 4.459, 14.094], [7.042, 6.762, 19.354], [3.844, 6.001, 13.78], [5.926, 8.451, 16.914], [7.535, 0.731, 13.655], [4.957, 2.782, 16.707], [0.338, 1.467, 16.742], [6.472, 3.12, 15.679], [0.056, 1.617, 19.312], [10.338, 7.285, 15.838], [0.161, 4.705, 14.862], [7.248, 7.874, 15.62], [7.003, 1.263, 19.472], [3.651, 7.241, 12.405], [5.267, 1.38, 17.634], [0.07, 2.95, 13.904], [1.464, 5.666, 17.443], [6.295, 9.257, 18.543], [10.487, 5.706, 16.391], [2.985, 0.862, 14.171], [2.819, 6.332, 15.051]]}, "structure_after_r2SCAN": {"cell_angstrom": [10.5, 10.5, 30.0], "elements": "O Si Si Si O O O Si O O O Si Si O Si O Si Si Si O Si O O Si O O O Si Si O O O O O Si O O Si O O Si O O O O Si O O Si O O O O Si O Si O O O Si Si O O Si O O O O O O O O O O O O O O O Hf O O O Hf O O O Hf O O Hf O Hf O O O O Hf O O O Hf O O Hf O O Hf Hf Hf O O O Hf O Hf O O O O O Hf Hf Hf Hf O O O Hf Hf O O Hf O O O Hf Hf Hf O Hf O O O O O O O O Mo O O O O Mo Mo O Mo Mo O O O O O O O O In O O Mo In O", "tags": "00111100000110111001000110100110001110100111110011010100111110001101111012212111111212121221211121122221122121122121221212122111122212221121222111111111111111111111111111111", "positions_angstrom": [[3.377, 3.662, 5.713], [4.443, 4.417, 6.697], [6.96, 6.324, 8.911], [4.232, 2.048, 11.594], [7.639, 7.18, 12.666], [5.715, 6.877, 14.346], [4.053, 10.207, 8.162], [3.452, 9.07, 7.159], [10.32, 10.194, 5.527], [0.429, 7.787, 6.81], [9.6, 4.135, 7.025], [3.611, 8.611, 11.947], [4.704, 10.261, 9.634], [0.727, 4.237, 5.07], [6.913, 4.001, 14.228], [4.006, 0.998, 10.401], [0.832, 7.607, 11.108], [1.226, 7.245, 8.159], [0.24, 4.218, 8.143], [3.048, 4.795, 12.74], [5.361, 7.169, 6.642], [0.87, 9.965, 7.982], [9.397, 2.346, 5.036], [8.312, 7.83, 11.363], [0.697, 1.338, 9.837], [4.699, 8.564, 6.255], [7.715, 1.418, 11.019], [9.644, 3.925, 5.438], [10.428, 0.563, 8.657], [1.999, 8.557, 11.7], [9.018, -0.042, 9.224], [4.219, 6.012, 6.575], [7.773, 5.666, 7.669], [6.551, 6.678, 5.65], [0.487, 2.762, 10.603], [4.725, 3.394, 10.855], [10.147, 3.695, 9.549], [0.819, 9.331, 6.482], [5.508, 1.512, 12.536], [2.749, 7.837, 7.997], [1.814, 3.294, 5.916], [7.943, 6.991, 10.009], [3.036, 2.015, 12.697], [4.016, 9.514, 13.191], [7.804, 5.305, 14.469], [2.384, 5.009, 11.27], [6.019, 4.172, 6.305], [0.948, 5.666, 8.255], [7.709, 0.038, 10.157], [6.295, -0.027, 9.381], [9.992, 1.498, 7.404], [9.88, 7.923, 11.706], [1.41, 1.772, 5.506], [4.609, 4.509, 9.679], [2.364, 9.515, 6.031], [7.235, 5.285, 6.16], [1.171, 6.05, 11.405], [1.907, 3.558, 10.734], [0.656, 7.847, 9.532], [7.144, 1.696, 12.493], [7.33, 6.832, 14.195], [4.112, 3.984, 8.222], [5.928, 7.349, 8.169], [10.37, 1.303, 5.822], [6.067, 5.19, 9.639], [10.378, 2.561, 12.06], [1.483, 3.366, 7.514], [7.722, 9.315, 11.205], [4.394, 8.966, 10.563], [7.457, 3.216, 12.939], [3.471, 5.547, 10.195], [8.346, 4.826, 5.043], [7.769, 10.175, 16.187], [4.383, 5.101, 23.021], [11.382, -0.15, 23.018], [9.772, 1.228, 21.109], [7.882, 7.628, 22.831], [5.979, 3.751, 20.559], [4.354, 6.219, 19.297], [4.369, 7.786, 20.676], [11.283, 6.615, 19.23], [2.593, 1.235, 21.181], [10.086, 0.311, 17.183], [11.383, 3.627, 24.407], [1.311, 2.806, 16.945], [9.631, 2.333, 24.778], [4.371, 9.216, 19.174], [2.633, 0.964, 23.301], [9.557, 3.726, 20.946], [6.132, 7.586, 24.787], [4.383, 3.625, 24.404], [6.194, 9.005, 20.89], [6.134, 0.962, 23.301], [9.915, 9.572, 14.441], [2.554, 6.5, 21.142], [7.909, 3.978, 19.047], [4.381, 2.374, 22.818], [9.802, 0.114, 19.344], [11.331, 4.089, 19.3], [2.636, 4.773, 24.838], [4.383, -0.153, 23.015], [9.633, 6.219, 23.318], [2.632, 2.333, 24.772], [4.357, 1.265, 19.273], [2.425, 5.392, 19.338], [9.633, 10.03, 24.835], [11.384, 5.103, 23.026], [7.849, 7.798, 20.753], [11.382, 8.882, 24.414], [2.684, -0.09, 19.523], [6.164, 6.437, 21.099], [6.133, 2.332, 24.773], [11.375, 2.378, 22.82], [9.608, 5.174, 19.431], [6.133, 4.772, 24.837], [11.327, 7.927, 20.711], [11.374, 7.63, 22.832], [9.63, 7.587, 24.793], [9.911, 1.833, 15.136], [7.881, 2.376, 22.818], [9.414, 9.037, 20.589], [9.632, 0.966, 23.304], [7.86, 2.619, 20.621], [6.135, 6.214, 23.315], [7.884, 3.625, 24.406], [5.332, 9.062, 16.326], [6.134, 1.228, 21.174], [1.787, 0.972, 14.903], [6.033, -0.008, 19.476], [4.383, 8.881, 24.41], [7.885, 5.101, 23.023], [2.634, 10.028, 24.832], [11.402, 2.662, 20.699], [6.132, 10.028, 24.833], [2.63, 7.586, 24.785], [9.635, 4.774, 24.839], [6.273, 5.348, 19.213], [4.394, 2.544, 20.79], [7.883, 8.88, 24.413], [2.875, 3.771, 20.543], [2.633, 6.216, 23.315], [7.884, -0.152, 23.018], [4.38, 7.626, 22.83], [9.621, 6.501, 21.196], [5.272, 3.886, 17.784], [2.667, 8.972, 20.994], [0.947, 9.346, 19.234], [9.895, 5.102, 17.296], [6.25, 6.689, 17.371], [8.918, 0.293, 15.017], [2.533, 0.25, 17.383], [4.329, 2.027, 15.649], [5.326, 4.348, 14.1], [7.962, 6.508, 19.232], [4.22, 5.903, 13.754], [6.749, 8.3, 16.841], [7.755, 0.686, 13.591], [5.654, 2.558, 16.692], [1.165, 1.138, 16.702], [7.036, 3.013, 15.552], [0.946, 1.358, 19.148], [11.102, 6.987, 15.724], [0.917, 4.394, 14.727], [7.882, 7.771, 15.378], [7.929, 1.022, 19.352], [4.098, 7.099, 12.338], [6.169, 1.168, 17.532], [0.964, 2.604, 13.762], [2.301, 5.35, 17.301], [7.262, 9.027, 18.47], [11.315, 5.402, 16.248], [3.72, 0.674, 14.186], [3.2, 6.304, 15.0]]}, "run_times": ["melt and quench of 2 cells with the learned potential PET-MAD, 64 runs (173 atoms): 3,303 to 6,552 s each on 4 vCPUs (AMD EPYC).", "r²SCAN relaxation, 128 runs (173 atoms): 122 to 1,024 s each on 16 vCPUs (AMD EPYC, Intel Xeon).", "HSE06 single point, 3 runs (173 atoms): 577 to 1,211 s each on 16 vCPUs (AMD EPYC, Intel Xeon)."]}